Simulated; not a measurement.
{"formula": "CdInVF6", "space_group": "C2", "property": "Bader charges", "method": {"name": "r²SCAN+U (U = 1 eV on V), with Bader's analysis of the density", "program": "our DFT code", "known_error": "In our tests on over 100 crystals, our DFT code's and VASP's mean charges of an element differed by 0.01 e in the median, and by about 0.3 e at most, in perchlorates, where our DFT code's match a calculation with all the electrons."}, "notes": ["A Bader charge is not an oxidation state: in a salt it's usually smaller, and in an alloy it also counts how the atoms share the space.", "Our own script averages the atoms' charges, and gives any maximum of the density on a bond between two like atoms of a non-metal or metalloid to those atoms.", "The remaining notes are on the crystal's structure and ground state.", "The crystal's structure is within 0.1 Å of space group P312.", "In our tests on five chlorides and bromides, the gap in r²SCAN with a U was up to 1.5 eV too narrow. We have tested no fluoride, whose gap may be several eV too narrow.", "r²SCAN+U can choose the wrong magnetic order, or give one to a crystal that really has none.", "With a U, an order of the d orbitals can distort a crystal far more than it really does."], "caution": "The crystal's structure or ground state is in some doubt; see the notes after the results.", "structure": {"cell": {"a": 5.666, "b": 9.898, "c": 5.575, "beta": 90.08}, "sites": [["Cd", "2a", 0, 0, 0], ["In", "2b", 0, 0.3312, 0.5], ["V", "2a", 0, 0.6682, 0], ["F", "4c", 0.1178, 0.8163, 0.1995], ["F", "4c", 0.1604, 0.5347, 0.1969], ["F", "4c", 0.2104, 0.159, 0.1915]], "relaxed_in": "r²SCAN+U (U = 1 eV on V)", "starting_structure": "a calculated one from the Alexandria database"}, "values": {"mean_charges_e": {"Cd": 1.5, "In": 1.0, "V": 2.11, "F": -0.77}, "mean_basin_volumes_Å3": {"Cd": 15.2, "In": 30.2, "V": 7.9, "F": 16.4}}, "ground_state": {"method": "r²SCAN+U", "program": "our DFT code", "energy_above_hull_meV_per_atom": 68, "magnetic_order": "ferromagnetic", "kind_of_order_is_decided_in_this_method": false}, "notes_on_the_results": {"notes": ["The basins leave out 3% of the cell, where the density is under 0.001 electrons per bohr³.", "The remaining notes are on the crystal's structure and ground state.", "The crystal's relaxation began in space group P312 with 9 atoms in the primitive cell, and didn't keep that symmetry.", "The magnetic order is undecided, since the lowest states are too close to rank with confidence.", "The gap depends on the order: in r²SCAN+U and on the same k-points, another state, with opposed spins and no net moment, has a gap that is 0.12 eV wider."]}, "run_times": {"this_property": ["Our DFT code, r²SCAN+U single point with Bader charges (9 atoms, 288 k-points, spin-polarised): 48 s on 16 vCPUs (Intel Xeon)."]}}